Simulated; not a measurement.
{"material": "amorphous Si₃₇Ge₁₀Te₅₃", "nominal_atomic_percent": {"Ge": 10.0, "Si": 37.0, "Te": 53.0}, "how_its_cells_were_made": "A learned potential (a NEP) cooled 6 melts of about 100 atoms (starting temperature 1200 K) at 0.7 K/ps, under 0.3 GPa, and another, PET-MAD, annealed them. VASP, in r²SCAN+rVV10 without spin, then relaxed each glass's atoms and volume at 0 K. The melts were cooled under a load, which was chosen to bring six trial glasses near their measured densities. So fast a quench leaves more disorder than a real glass has, and the composition may really crystallise or unmix.", "cell": "Number 2 of 6. One cell's values scatter about the glass's.", "atoms_in_the_cell": {"Ge": 10, "Si": 37, "Te": 53}, "structure": {"method": "A learned potential's quench, last relaxed in r²SCAN+rVV10 by our DFT code.", "cubic_cell_side_angstrom": 14.779, "positions_angstrom": {"Ge": [[13.47, 8.82, 13.97], [2.4, 9.53, 13.43], [7.47, 7.75, 8.17], [12.32, 3.6, 1.41], [11.49, 3.16, 5.83], [5.53, 12.05, 13.33], [12.13, 3.45, 8.23], [13.02, 11.96, 4.12], [6.23, 3.02, 8.68], [1.26, 10.48, 1.91]], "Si": [[1.46, 2.22, 1.19], [5.8, 14.03, 8.06], [0.95, 8.06, 6.71], [2.01, 5.67, 9.51], [4.96, 2.07, 13.79], [7.58, 10.99, 12.39], [0.29, 11.84, 12.03], [12.99, 14.47, 10.14], [10.25, 6.38, 3.13], [2.57, 2.51, 13.83], [13.01, 12.33, 12.96], [5.82, 7.97, 13.5], [7.81, 0.25, 0.88], [9.86, 14.21, 12.31], [8.29, 0.82, 13.43], [0.43, 4.58, 6.45], [8.46, 2.06, 8.26], [7.09, 9.31, 6.3], [13.63, 5.43, 8.11], [12.28, 14.5, 12.41], [9.53, 12.01, 13.2], [0.11, 2.95, 4.67], [3.04, 1.54, 2.77], [1.1, 12.05, 5.71], [13.79, 1.31, 13.4], [6.27, 4.01, 13.4], [7.89, 11.54, 10.14], [1.37, 9.8, 5.17], [8.05, 4.9, 5.77], [8.8, 10.85, 6.55], [5.78, 11.89, 9.12], [9.62, 11.94, 0.78], [9.45, 8.67, 3.49], [3.45, 5.59, 11.38], [8.06, 14.55, 8.28], [9.2, 13.55, 10.08], [5.65, 1.2, 1.07]], "Te": [[2.35, 3.75, 7.92], [6.94, 8.88, 3.81], [12.82, 3.61, 13.51], [0.3, 4.21, 2.34], [6.18, 0.59, 12.04], [14.51, 5.42, 10.51], [5.96, 5.96, 0.23], [5.68, 4.65, 6.63], [8.69, 3.34, 13.69], [10.06, 9.48, 1.17], [11.31, 6.09, 0.87], [0.77, 13.1, 3.46], [3.27, 9.43, 3.64], [2.0, 12.22, 13.84], [5.1, 3.0, 2.75], [1.02, 8.05, 0.44], [12.14, 5.37, 4.54], [2.28, 5.0, 13.52], [8.9, 2.45, 5.79], [9.57, 6.39, 7.02], [14.42, 0.5, 0.94], [2.69, 7.91, 8.53], [3.98, 14.19, 1.79], [13.97, 1.71, 8.94], [2.66, 13.29, 7.25], [4.38, 1.15, 8.97], [8.06, 8.5, 12.53], [13.33, 11.37, 0.47], [8.83, 13.35, 6.09], [0.41, 13.18, 9.9], [9.31, 9.8, 8.87], [11.31, 13.72, 1.5], [4.99, 10.3, 7.28], [13.65, 11.9, 6.8], [4.96, 13.76, 5.69], [10.11, 3.07, 9.88], [2.17, 1.55, 5.11], [4.08, 11.85, 10.97], [8.16, 4.98, 3.23], [13.32, 7.9, 7.51], [1.29, 1.12, 12.16], [11.27, 13.48, 8.62], [11.33, 10.76, 11.92], [4.93, 9.85, 0.14], [9.69, 1.15, 2.3], [5.87, 4.81, 10.94], [14.09, 9.42, 3.66], [1.42, 6.32, 4.96], [0.13, 9.37, 11.58], [10.76, 9.96, 5.23], [4.09, 8.02, 11.59], [7.35, 12.64, 1.58], [12.94, 1.33, 4.71]]}}, "density": {"method": "The volume that VASP's r²SCAN+rVV10 gave after the learned potential's quench.", "known_error": "It was about 4% under the measured density in 32 chalcogenide glasses and films.", "g_per_cm3": 4.39}, "thermal_conductivity": {"method": "Calculated by the harmonic theory of Allen and Feldman, in r²SCAN+rVV10 without spin, by our plane-wave PAW DFT code. That relaxed the cell's atoms again at its volume, to 0.003 eV/Å, and found its force constants by perturbation theory, at 300 eV and Γ. They were interpolated to 4×4×4 wavevectors. The long-ranged forces of the Born charges are left out in this cell, where the filled and empty levels at that k-point, which may be a defect's, lie within 0.5 eV, and the levels there are smeared by 0.05 eV. A mode's diffusivity sums its couplings to the others by the heat flux, and we gave that sum's delta function a Gaussian's standard deviation of 0.41 meV, which is four spacings of the lower half of the modes. The modes have Bose–Einstein statistics, and the structure is frozen at every temperature. Anharmonicity, the long free paths of sound waves, any electrons' heat and a film's interfaces are left out.", "known_error": "It usually reads low, and it failed its check on changes. For about 35 chalcogenide glasses and films at room temperature, it gave a median of about 0.75 of the measured value, and 0.6 to 1.15 for eight in ten. Most bulk selenides read about 0.7, as did Ge₂Sb₂Te₅, the best-measured film, while one laboratory's films and two Te-rich glasses mostly read high. It followed the changes among bulk Ge–Ga–Se glasses, but among like tellurides it did worse than assuming none. Other temperatures are unchecked, and many such glasses soften or crystallise below 600 K.", "at_300_k_w_per_m_k": 0.132, "along_x_y_and_z_at_300_k_w_per_m_k": [0.14, 0.133, 0.125], "by_temperature_w_per_m_k": {"100 K": 0.118, "150 K": 0.125, "200 K": 0.129, "250 K": 0.131, "300 K": 0.132, "400 K": 0.134, "500 K": 0.135, "600 K": 0.135}}, "run_times": ["r²SCAN+rVV10 relaxation, perturbation theory and Allen–Feldman sums in our DFT code (100 atoms): 746 s on 16 vCPUs (AMD EPYC)."]}